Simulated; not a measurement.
{"formula": "TaPt3", "space_group": "Pmmn", "property": "Raman spectrum", "method": {"name": "harmonic modes at Γ, from force constants by perturbation theory in r²SCAN", "program": "The DFT code, with our own scripts for the modes and their symmetries", "known_error": "In our tests on 8 metals, half of 23 measured Raman lines were met within 2.1%, but three were 13 to 15% off."}, "notes": ["The lines' areas aren't calculated.", "The k-points can move a metal's low modes far: in our tests a denser mesh raised one by half in one metal, and made a large imaginary one real in another.", "The values leave out spin–orbit coupling."], "caution": "Some of these results are doubtful; see the notes after them.", "values": {"lines_allowed_by_symmetry": 12, "strongest_line_cm-1": null, "strongest_line_percent_of_area": null, "strongest_line_efficiency_1e-9_per_cm_per_sr": null, "total_efficiency_1e-9_per_cm_per_sr": null, "lines": [{"frequency_cm-1": 87, "symmetry": "B3g", "kinetic_energy_and_motion": "Pt 99%"}, {"frequency_cm-1": 90, "symmetry": "B2g", "kinetic_energy_and_motion": "Pt 68%, Ta 32%"}, {"frequency_cm-1": 97, "symmetry": "Ag", "kinetic_energy_and_motion": "Pt 99%"}, {"frequency_cm-1": 104, "symmetry": "B3g", "kinetic_energy_and_motion": "Pt 66%, Ta 34%"}, {"frequency_cm-1": 116, "symmetry": "B2g", "kinetic_energy_and_motion": "Pt 52%, Ta 48%"}, {"frequency_cm-1": 116, "symmetry": "Ag", "kinetic_energy_and_motion": "Ta 89%"}, {"frequency_cm-1": 125, "symmetry": "B3g", "kinetic_energy_and_motion": "Pt 51%, Ta 49%"}, {"frequency_cm-1": 142, "symmetry": "B1g", "kinetic_energy_and_motion": "Pt 100%"}, {"frequency_cm-1": 160, "symmetry": "Ag", "kinetic_energy_and_motion": "Pt 100%"}, {"frequency_cm-1": 162, "symmetry": "B3g", "kinetic_energy_and_motion": "Pt 84%, Ta 16%"}, {"frequency_cm-1": 168, "symmetry": "Ag", "kinetic_energy_and_motion": "Pt 90%"}, {"frequency_cm-1": 172, "symmetry": "B2g", "kinetic_energy_and_motion": "Pt 80%, Ta 20%"}], "optical_modes_by_where_symmetry_allows_them": {"Raman": "4Ag + B1g + 3B2g + 4B3g", "infrared": "3B1u + 3B2u + 2B3u", "neither Raman nor infrared": "Au"}}, "structure": {"origin_choice": 2, "cell": {"a": 4.584, "b": 5.563, "c": 4.892}, "sites": [["Ta", "2a", 0.25, 0.25, 0.1596], ["Pt", "2b", 0.25, 0.75, 0.1581], ["Pt", "4e", 0.25, -0.0001, 0.6658]], "relaxed_in": "r²SCAN", "starting_structure": "a measured one from the Crystallography Open Database"}, "ground_state": {"method": "r²SCAN", "program": "dft", "energy_above_hull_meV_per_atom": 0, "magnetic_order": "none"}, "notes_on_the_results": {"notes": ["In r²SCAN the crystal has no gap, so any laser would be in resonance.", "A separate calculation of its harmonic spectrum, by frozen waves, found no imaginary mode at its own wavevectors."]}, "run_times": {"this_property": ["r²SCAN DFPT Γ-point phonons with their ground state (8 atoms, 720 k-points): 6.5 min on 16 vCPUs (AMD EPYC)."]}}